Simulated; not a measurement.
{"formula": "Sr3Fe2IrO9", "space_group": "C2/m", "property": "band gap", "method": {"name": "HSE06, without phonons or spin–orbit coupling", "program": "dft", "known_error": "In our tests on 44 magnetic insulators of 3d metals, HSE06 missed the measured gap, mostly an edge of absorption, by 0.7 eV on average, and was usually too wide."}, "notes": ["Whether the gap is direct is judged in the zone of the magnetic cell, which is twice as large as the crystal's primitive cell and folds its bands.", "HSE06 with spin–orbit coupling isn't set up here for magnets.", "Spin–orbit coupling, which is left out, may change this gap.", "An atomic sphere holds only a third to three quarters of a 4d or 5d ion's spin.", "The remaining notes are on the crystal's structure and ground state.", "The ground state's band edges weren't searched for again with spin–orbit coupling, so its gap with that may be too wide. The ground state's two gaps alone don't show whether spin–orbit coupling has inverted the bands.", "The magnetic orders were compared without spin–orbit coupling, which is strong on Ir, and can change which is lowest.", "r²SCAN+U can choose the wrong magnetic order, or give one to a crystal that really has none."], "caution": "Some of these results are doubtful; see the notes after them.", "structure": {"cell": {"a": 17.503, "b": 7.949, "c": 5.532, "beta": 108.12}, "sites": [["Sr", "4g", 0, 0.2383, 0], ["Sr", "8j", 0.1602, 0.2441, 0.6584], ["Fe", "2c", 0, 0, 0.5], ["Fe", "2d", 0, 0.5, 0.5], ["Fe", "4i", 0.1636, 0, 0.1606], ["Ir", "4i", 0.3314, 0, 0.8341], ["O", "4h", 0, 0.256, 0.5], ["O", "4i", 0.077, 0, 0.301], ["O", "4i", 0.0944, 0, 0.8212], ["O", "4i", 0.239, 0, 0.5379], ["O", "4i", 0.2667, 0, 0.0593], ["O", "4i", 0.4017, 0, 0.6262], ["O", "4i", 0.4258, 0, 0.1327], ["O", "8j", 0.1694, 0.2573, 0.1686]], "relaxed_in": "r²SCAN+U (U = 2.5 eV on Fe)", "starting_structure": "a guess, made by putting other elements into another crystal's structure, and relaxing or resizing it with learned potentials"}, "values": {"band_gap_eV": 1.08, "gap_type": "direct", "least_direct_gap_eV": 1.08, "band_gap_with_spin_orbit_eV": null, "sizes_of_the_largest_moments_within_atomic_spheres_μB": {"Fe": 3.95, "Ir": 1.22, "O": 0.23}}, "ground_state": {"method": "r²SCAN+U", "program": "dft", "energy_above_hull_meV_per_atom": 0, "band_gap_eV": 0.31, "band_gap_with_spin_orbit_eV": 0.23, "magnetic_order": "antiferromagnetic"}, "notes_on_the_results": {"notes": ["HSE06 can hold up moments and open a false gap in a compound of a 4d or 5d metal that is really a metal, as many ruthenates and molybdates are."]}, "run_times": {"this_property": ["HSE06 single point with band energies (60 atoms, 8 k-points, bands at 7 k-points, spin-polarised): 70 s on 32 vCPUs (AMD EPYC)."]}}